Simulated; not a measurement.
{"formula": "YbPuSi2O7", "space_group": "C2", "property": "electric field gradients and quadrupole couplings", "method": {"name": "r²SCAN+U (U = 1 eV on Pu)", "program": "dft", "known_error": "In our tests on 74 crystals, none a known magnet or with a U, 83 quadrupole couplings lay typically 10% from the measured ones, but small ones can be far off, and in four salts with nearly degenerate d orbitals Fe's Mössbauer splittings were mostly 1.6 to 3 times too large."}, "notes": ["The gradients are for atoms at rest. Vzz is the tensor's principal value of largest size. A coupling is the size of eQVzz/h, for the isotope's tabulated quadrupole moment Q (Stone, IAEA, INDC(NDS)-0833, 2021). A site's number counts its element's sites in the structure's order.", "Spin–orbit coupling is left out, which can move the gradients at and beside Yb and Pu. In our tests it moved some heavy elements' by next to nothing, and Bi's in Bi₂Se₃ by over half.", "The gradients are those of the magnetic state, whose order, uneven filling of the orbitals or slight distortion can give a site a gradient or an asymmetry that the structure's symmetry forbids. Where it makes a site's atoms differ, the largest is given. An NQR line leaves out the hyperfine field of that order, which would split it.", "The remaining notes are on the crystal's structure and ground state.", "r²SCAN binds trivalent Yb too weakly, by about 0.6 eV for each Yb atom beyond its usual error, and divalent YbCl₂ by 0.4, in our tests against measurement. It also puts Yb's filled 4f levels too high, which narrows the gap of a compound of divalent Yb or closes it.", "Beside the open 4f shell of trivalent Ce, Eu or Yb, the gap in r²SCAN+U usually opens at the 4f levels, and was 4 to 8 times too narrow in our tests on five oxides.", "r²SCAN+U can choose the wrong magnetic order, or give one to a crystal that really has none."], "caution": "Some of these results are doubtful; see the notes after them.", "structure": {"cell": {"a": 7.001, "b": 9.008, "c": 4.733, "beta": 100.89}, "sites": [["Yb", "2a", 0, 0, 0], ["Pu", "2a", 0, 0.6084, 0], ["Si", "4c", 0.2155, 0.3098, 0.4162], ["O", "2b", 0, 0.332, 0.5], ["O", "4c", 0.1282, 0.804, 0.2832], ["O", "4c", 0.2495, 0.4558, 0.2285], ["O", "4c", 0.2236, 0.1593, 0.2279]], "relaxed_in": "r²SCAN+U (U = 1 eV on Pu)", "starting_structure": "a calculated one from the Alexandria database"}, "values": {"sites": {"Yb": {"Vzz_1e21_V_per_m2": null}, "Pu": {"Vzz_1e21_V_per_m2": null}, "Si": {"Vzz_1e21_V_per_m2": 2.2, "asymmetry": 0.21}, "O1": {"Vzz_1e21_V_per_m2": 8.94, "asymmetry": 0.15, "Vzz_axis": "towards a neighbouring Si", "isotope": "17O", "quadrupole_coupling_size_MHz": 5.53, "highest_NQR_line_MHz": 1.65}, "O2": {"Vzz_1e21_V_per_m2": 5.05, "asymmetry": 0.63, "Vzz_axis": "towards a neighbouring Si", "isotope": "17O", "quadrupole_coupling_size_MHz": 3.12, "highest_NQR_line_MHz": 0.88}, "O3": {"Vzz_1e21_V_per_m2": 4.85, "asymmetry": 0.32, "Vzz_axis": "towards a neighbouring Si", "isotope": "17O", "quadrupole_coupling_size_MHz": 3.0, "highest_NQR_line_MHz": 0.883}, "O4": {"Vzz_1e21_V_per_m2": 5.03, "asymmetry": 0.5, "Vzz_axis": "towards a neighbouring Si", "isotope": "17O", "quadrupole_coupling_size_MHz": 3.12, "highest_NQR_line_MHz": 0.894}}}, "ground_state": {"method": "r²SCAN+U", "program": "dft", "energy_above_hull_meV_per_atom": 0, "magnetic_order": "antiferromagnetic"}, "notes_on_the_results": {"notes": ["In 10²¹ V/m², Vzz comes out as −16.5 (asymmetry 0.95) at Yb and +45.2 (asymmetry 0.38) at Pu. That isn't given as a value, since the f shell may be partly filled, and this calculation can't be relied on for which of its orbitals are filled.", "At O2, a coarser mesh of k-points changes the gradient by 6%.", "By Löwdin's projections, O1's p orbital along the axis of Vzz holds 1.59 electrons, and the two across it 1.81 each on average; O2's p orbital along the axis of Vzz holds 1.61 electrons, and the two across it 1.74 each on average; O4's p orbital along the axis of Vzz holds 1.61 electrons, and the two across it 1.74 each on average. These counts move charge from anions to cations, so they compare only between sites with like neighbours, and to about 0.03 electron. In our tests such counts followed large changes of a gradient, but not always those of about 10%.", "Where the asymmetry is near 1, Vzz's sign and axis say little.", "The remaining notes are on the crystal's structure and ground state.", "The crystal's relaxation moved far from the starting structure.", "The ground state's moments on plutonium are the spins alone, without the orbital moments that spin–orbit coupling brings. The real moments on plutonium, and their order, may be quite different, or they may vanish.", "The electrons with a U may settle in several states, and this is the lowest that a search found in this cell."]}, "run_times": {"this_property": ["r²SCAN+U single point with electric field gradients, 2 runs (22 atoms, spin-polarised): 6.3 min (336 k-points) and 13 min (648 k-points) on 16 vCPUs (Intel Xeon).", "r²SCAN+U single point (22 atoms, 360 k-points, spin-polarised): 16 min on 16 vCPUs (Intel Xeon).", "Together these used 9.5 vCPU-hours."]}}